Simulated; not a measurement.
{"formula": "Cu2HgSnTe2S2", "space_group": "C2", "property": "Seebeck coefficient against doping and temperature", "of": {"carriers": "holes"}, "method": {"name": "Boltzmann equation at a constant relaxation time, on r²SCAN's bands with spin–orbit coupling and without rVV10", "program": "The DFT code and BoltzTraP2 26.3.1", "known_error": "In our tests on six undoped semimetals at 300 K, it had the wrong sign in four, and missed the measured coefficients by 9 to 177 μV/K. In later tests with the DFT code on ScAs and WSi₂, whose bands overlap by over 1 eV, it had the right signs, and missed their small coefficients by up to 7 μV/K. In our tests on 18 doped crystals with gaps under 1 eV in r²SCAN, it missed 76 measured coefficients by 24 μV/K in the median, and nine in ten by under 100."}, "notes": ["BoltzTraP2 interpolated the bands from 455 k-points that symmetry leaves distinct, and misses further points near the edges by about 2 meV.", "The undoped values hang on the gap, and the coefficient above all on the assumption that electrons and holes have the same relaxation time.", "Each mass is that of one parabolic band with as many holes and the same conductivity or Seebeck coefficient. Those are of the holes alone, and count the undoped crystal's own among them.", "The values without an axis are for grains of all orientations side by side. In so low a symmetry the axes are the conductivity's principal ones, which are found anew at each doping and temperature.", "While one sign of carrier conducts, the coefficient depends on how the relaxation time changes with energy, and not on its length. The second set of values has scattering in proportion to the density of states, which in doped crystals missed measurements by more, nearly always falling short, and sometimes had the wrong sign.", "Doping only moves the Fermi level in the static crystal's bands, which is crude at 10²¹ per cm³. Phonon drag and polarons are left out, and whether the crystal can be so doped or so heated isn't calculated.", "The remaining notes are on the crystal's structure and ground state.", "r²SCAN+rVV10 puts Cu's and Ag's filled d levels too high, so such a compound's gap is typically 0.6 to 1.1 eV too narrow, and can close."], "caution": "Some of these results are doubtful; see the notes after them.", "values": {"net_doping_per_cm3": [1e+18, 1e+19, 1e+20, 1e+21], "seebeck_coefficient_microvolt_per_K": {"300 K": [-43, 205, 135, 61], "600 K": [-92, -1, 214, 111], "900 K": [-85, -59, 168, 146]}, "seebeck_coefficient_with_scattering_by_density_of_states_microvolt_per_K": {"300 K": [-109, -167, 30, 17], "600 K": [-51, -76, -112, 30], "900 K": [-46, -52, -96, 4]}, "seebeck_coefficient_by_axis_microvolt_per_K": {"best conducting": {"300 K": [-3, 206, 124, 54], "600 K": [-90, 39, 203, 113], "900 K": [-79, -52, 177, 148]}, "second": {"300 K": [-51, 209, 139, 62], "600 K": [-60, 2, 218, 101], "900 K": [-115, -67, 174, 137]}, "third": {"300 K": [-91, 194, 150, 68], "600 K": [-130, -54, 226, 120], "900 K": [-61, -58, 146, 154]}}, "conductivity_over_relaxation_time_1e18_per_ohm_m_s": {"300 K": [0.34, 0.49, 3.7, 31], "600 K": [1.6, 1.4, 3.6, 31], "900 K": [4.0, 3.8, 4.4, 29]}, "conductivity_over_relaxation_time_by_axis_1e18_per_ohm_m_s": {"best conducting": {"300 K": [0.4, 0.71, 4.8, 35], "600 K": [1.6, 1.5, 4.4, 33], "900 K": [4.1, 3.9, 4.8, 31]}, "second": {"300 K": [0.36, 0.48, 3.9, 34], "600 K": [1.6, 1.4, 3.8, 33], "900 K": [4.0, 3.7, 4.6, 30]}, "third": {"300 K": [0.27, 0.3, 2.4, 26], "600 K": [1.5, 1.2, 2.6, 26], "900 K": [3.8, 3.6, 3.6, 24]}}, "undoped_seebeck_coefficient_microvolt_per_K": {"300 K": -88, "600 K": -100, "900 K": -88}, "undoped_seebeck_coefficient_with_scattering_by_density_of_states_microvolt_per_K": {"300 K": -87, "600 K": -48, "900 K": -45}, "undoped_seebeck_coefficient_by_axis_microvolt_per_K": {"best conducting": {"300 K": -58, "600 K": -98, "900 K": -82}, "second": {"300 K": -91, "600 K": -72, "900 K": -118}, "third": {"300 K": -122, "600 K": -134, "900 K": -63}}, "undoped_conductivity_over_relaxation_time_1e18_per_ohm_m_s": {"300 K": 0.4, "600 K": 1.6, "900 K": 4.0}, "undoped_conductivity_over_relaxation_time_by_axis_1e18_per_ohm_m_s": {"best conducting": {"300 K": 0.44, "600 K": 1.7, "900 K": 4.2}, "second": {"300 K": 0.42, "600 K": 1.6, "900 K": 4.1}, "third": {"300 K": 0.33, "600 K": 1.5, "900 K": 3.8}}, "undoped_carriers_of_each_sign_per_cm3": {"300 K": 1.1e+18, "600 K": 7.8e+18, "900 K": 2.6e+19}, "fermi_level_below_the_valence_band_top_eV": {"300 K": [-0.05, 0.0, 0.09, 0.27], "600 K": [-0.1, -0.07, 0.05, 0.25], "900 K": [-0.13, -0.12, -0.02, 0.22]}, "conductivity_mass_in_electron_masses": {"300 K": [0.64, 0.66, 0.76, 0.9], "600 K": [0.78, 0.78, 0.81, 0.92], "900 K": [0.87, 0.87, 0.89, 0.99]}, "seebeck_mass_in_electron_masses": {"300 K": [0.8, 0.86, 1.1, 2.1], "600 K": [1.3, 1.3, 1.4, 2.0], "900 K": [1.6, 1.6, 1.7, 2.0]}, "highest_power_factor_over_relaxation_time_1e10_W_per_m_K2_s": {"300 K": 12, "600 K": 38, "900 K": 60}, "doping_at_that_power_factor_per_cm3": {"300 K": 1e+21, "600 K": 1e+21, "900 K": 1e+21}, "seebeck_coefficient_at_that_power_factor_microvolt_per_K": {"300 K": 61, "600 K": 111, "900 K": 146}, "with_a_coefficient_of_at_least_100_microvolt_per_K": {"highest_power_factor_over_relaxation_time_1e10_W_per_m_K2_s": {"300 K": 7.9}, "doping_at_that_power_factor_per_cm3": {"300 K": 2e+20}, "seebeck_coefficient_at_that_power_factor_microvolt_per_K": {"300 K": 100}}, "gap_of_these_bands_eV": 0.02}, "structure": {"cell": {"a": 12.928, "b": 5.87, "c": 5.886, "beta": 116}, "sites": [["Cu", "4c", 0.2498, 0, 0.3033], ["Hg", "2a", 0, 0.4863, 0], ["Sn", "2b", 0, 0.0386, 0.5], ["Te", "4c", 0.1473, 0.763, 0.8891], ["S", "4c", 0.1383, 0.251, 0.3928]], "relaxed_in": "r²SCAN+rVV10", "starting_structure": "a calculated one from the Open Quantum Materials Database"}, "ground_state": {"method": "r²SCAN+rVV10", "program": "dft", "energy_above_hull_meV_per_atom": 53, "magnetic_order": "none"}, "notes_on_the_results": {"notes": ["The undoped crystal's own electrons and holes change the coefficient by 10 μV/K or more up to 10¹⁹ per cm³ at 300 K, up to 10²⁰ at 600 K and up to 10²⁰ at 900 K, and the second set's often at heavier doping and lower temperature too. Those values, of which some even have their sign reversed, hang on the gap, and on giving electrons and holes the same relaxation time. r²SCAN usually makes a gap too narrow. HSE06 gives these bands a gap of 0.51 eV.", "The bands have a gap of 0.02 eV, against a gap or overlap of under 0.05 eV without spin–orbit coupling. A narrow gap or an overlap can change much with the method, and these results with it.", "Within 0.3 eV of their top, the valence bands have maxima at a point near k = (0.06, 0, −0.03) (one valley, in one spin–orbit branch) and at Γ (one valley, 0.26 eV lower). Here k is in the reciprocal axes of the conventional cell. Valleys with a barrier of under 15 meV between them count as one. Where the coupling parts the spins, a valley that is named for a point may lie beside it.", "If the real crystal has a gap, even HSE06 may leave it too narrow or closed, since the structure was relaxed without one, which can move the bonds that set it.", "The highest power factor is sought among the dopings of 10¹⁷ to 10²¹ per cm³ that give the coefficient the carriers' own sign, and leave the Fermi level within 0.5 eV of the gap. At 300, 600 and 900 K it is still rising at one of those limits. At 300 K its coefficient is under 100 μV/K in size, so the carriers' own conduction of heat would leave a poor thermoelectric."]}, "run_times": {"this_property": ["r²SCAN single point, 2 runs (8 atoms): 5 s (48 k-points) and 30 s (432 k-points) on 4 vCPUs.", "r²SCAN single point with band energies (8 atoms, 245 k-points, bands at 282 k-points): 44 s on 4 vCPUs (AMD EPYC 9R45).", "r²SCAN single point with band energies (8 atoms, 245 k-points, bands at 1,056 k-points): 94 s on 16 vCPUs (AMD EPYC).", "r²SCAN single point with band energies (8 atoms, 245 k-points, bands at 5 k-points): 3 s on one H100 GPU.", "r²SCAN+SOC single point with band energies, 4 runs (8 atoms, 245 k-points): from 37 s (bands at 35 k-points) to 82 s (bands at 213 k-points) on 16 vCPUs (AMD EPYC), summing to 4.0 min.", "BoltzTraP2, band interpolation and Boltzmann transport (8 atoms, 12 bands, 455 irreducible k-points): 29 s on 4 vCPUs (AMD EPYC).", "BoltzTraP2, band interpolation and search for valleys (8 atoms, 12 bands, 455 irreducible k-points): 26 s on 4 vCPUs (AMD EPYC).", "Together these used 99 vCPU-minutes and 3 s of an H100."]}}